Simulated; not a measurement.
{"formula": "Pd5AuH4", "space_group": "C2/m", "property": "Bader charges", "method": {"name": "r²SCAN, with Bader's analysis of the density", "program": "our DFT code", "known_error": "In our tests on over 100 crystals, our DFT code's and VASP's mean charges of an element differed by 0.01 e in the median, and by about 0.3 e at most, in perchlorates, where our DFT code's match a calculation with all the electrons."}, "notes": ["Sites are numbered by element in the order of the structure's list, and are given only where an element's atoms differ by 0.05 e or more.", "A Bader charge is not an oxidation state: in a salt it's usually smaller, and in an alloy it also counts how the atoms share the space.", "Our own script averages the atoms' charges, and gives any maximum of the density on a bond between two like atoms of a non-metal or metalloid to those atoms.", "Electrons between the atoms, as in an electride, count as an atom's unless the density has a maximum there.", "The values leave out spin–orbit coupling."], "values": {"mean_charges_e": {"Pd": 0.13, "Au": -0.15, "H": -0.13}, "charges_of_unlike_sites_e": {"Pd1": 0.18, "Pd2": 0.07, "Pd3": 0.17}, "mean_basin_volumes_Å3": {"Pd": 15.4, "Au": 18.8, "H": 2.9}}, "structure": {"cell": {"a": 12.821, "b": 2.904, "c": 5.978, "beta": 105.33}, "sites": [["Pd", "2a", 0, 0, 0], ["Pd", "4i", 0.3333, 0, 0.1635], ["Pd", "4i", 0.3388, 0, 0.6534], ["Au", "2c", 0, 0, 0.5], ["H", "4i", 0.2484, 0, 0.3484], ["H", "4i", 0.4092, 0, 0.9545]], "relaxed_in": "r²SCAN", "starting_structure": "a calculated one from the Alexandria database"}, "ground_state": {"method": "r²SCAN", "program": "our DFT code", "energy_above_hull_meV_per_atom": 8, "magnetic_order": "none"}, "run_times": {"this_property": ["Our DFT code, r²SCAN single point with Bader charges (10 atoms, 972 k-points): 29 s on 16 vCPUs (Intel Xeon)."]}}